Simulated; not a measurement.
{"formula": "Dy3CoGaSe7", "space_group": "P6_3", "property": "surface energy and band edges", "of": {"face": "(0 0 0 1)", "terminations": ["Ga, with 3 Se at 1.01 Å beneath it as cut", "Se, with Co at 0.25 Å and 3 Dy at 1.34 Å beneath it as cut"]}, "method": {"name": "r²SCAN on a slab", "program": "our DFT code"}, "notes": ["The cut isn't flat, but goes round some atoms.", "The cut breaks 6.9 Dy–Se (2.88 to 3.15 Å), 3.5 Co–Se (2.57 to 2.59 Å) and 2.3 Ga–Se (2.38 Å) bonds per nm², for the two new faces together.", "The slab's two sides differ, so its energy and stress are their means, and any pair of numbers is in the order of the terminations.", "The slab is bare and stoichiometric. A learned potential (PET-OMat) chose its cut.", "The remaining notes are on the crystal's structure and ground state.", "Dy is calculated as trivalent, with its 4f electrons held in the core, so their moment and levels are left out. Its PAW file is pslibrary's, regenerated with an added f projector that was set by agreement with VASP.", "r²SCAN can choose the wrong magnetic order, or give one to a crystal that really has none."], "caution": "Some of these results are doubtful; see the notes after them.", "structure": {"cell": {"a": 10.004, "c": 6.445}, "sites": [["Dy", "6c", 0.1577, 0.3764, 0], ["Co", "2a", 0, 0, 0.331], ["Ga", "2b", "1/3", "2/3", 0.4226], ["Se", "2b", "1/3", "2/3", 0.7919], ["Se", "6c", 0.085, 0.5651, 0.2653], ["Se", "6c", 0.1053, 0.2383, 0.5927]], "relaxed_in": "r²SCAN", "starting_structure": "a calculated one from the Materials Project", "slab": {"atoms": 144, "thickness_A": 19.3, "surface_cell": {"a": 10.0, "b": 17.33, "gamma": 90.1}}}, "values": {"mean_surface_energy_J_per_m2": null, "ionisation_energy_eV": null, "electron_affinity_eV": null}, "ground_state": {"method": "r²SCAN", "program": "our DFT code", "energy_above_hull_meV_per_atom": 42, "magnetic_order_without_4f_moments": "antiferromagnetic"}, "notes_on_the_results": {"notes": ["As cut, the slab has an electric field inside, from a polar cut or from charge that passes between its sides, and it wasn't relaxed. Another termination of this face needn't have one. Such a field tilts a slab's levels, and makes its energy depend on its thickness. So its figures are unreliable, and none is given as a value.", "The remaining notes are on the crystal's structure and ground state.", "In its magnetic order, a distortion shifts atoms by up to 0.06 Å, which is averaged out in the structure that is given.", "Without a U, the gap in r²SCAN of a compound with moments on an open d shell can be several times too narrow."], "on_the_method": {"known_error": "None applies, since it gives no value."}}, "run_times": {"this_property": ["The learned potential PET-OMat, first guess at the structure, which DFT may not use (48 atoms): 8 s on 4 vCPUs (AMD EPYC).", "The learned potential PET-OMat, screening and relaxations of candidate slabs, 3 runs (at most 96 atoms): from 2.0 min (1 face) to 5.1 min (8 faces) on 16 vCPUs, summing to 9.5 min.", "Our DFT code, r²SCAN relaxation in a fixed cell, 6 runs (spin-polarised, cell with vacuum): from 6.7 min (48 atoms, 12 k-points, 7 steps) to 28 min (96 atoms, 6 k-points, 8 steps) on 16 vCPUs (Intel Xeon), summing to 91 min.", "Our DFT code, r²SCAN relaxation in a fixed cell, 2 runs (144 atoms, spin-polarised, cell with vacuum): 28 min (4 k-points, 7 steps) and 51 min (8 k-points, 6 steps) on 32 vCPUs (Intel Xeon).", "Our DFT code, r²SCAN single point, 16 runs (spin-polarised): from 92 s (48 atoms, 6 k-points, cell with vacuum) to 33 min (144 atoms, 6 k-points, cell with vacuum) on 16 vCPUs, summing to 2.7 h.", "Our DFT code, r²SCAN single point, 5 runs (144 atoms, spin-polarised, cell with vacuum): from 20 min (15 k-points) to 54 min (24 k-points) on 32 vCPUs (Intel Xeon), summing to 2.9 h.", "Our DFT code, r²SCAN single point with band energies, 4 runs (spin-polarised): from 31 s (48 atoms, 6 k-points, bands at 1 k-point) to 23 min (96 atoms, 15 k-points, bands at 17 k-points, cell with vacuum) on 16 vCPUs (Intel Xeon), summing to 41 min.", "Our DFT code, r²SCAN single point with band energies (144 atoms, 15 k-points, bands at 10 k-points, spin-polarised, cell with vacuum): 41 min on 32 vCPUs (AMD EPYC).", "Our DFT code, HSE06 single point with band energies, 2 runs (48 atoms, 4 k-points, bands at 3 k-points, spin-polarised): 83 min to 4.2 h each on 32 vCPUs (AMD EPYC).", "Our DFT code, PBEsol+U single point, 2 runs (48 atoms, 4 k-points, spin-polarised): 26 to 62 s each on 16 vCPUs (AMD EPYC).", "Our DFT code, PBEsol+U search for the lowest filling of the orbitals (48 atoms, 4 k-points, spin-polarised, light settings): 8.4 min on 16 vCPUs (AMD EPYC).", "Our DFT code, HSE06 single point, 2 runs (48 atoms, 6 k-points, spin-polarised, cell with vacuum): 5.0 to 6.7 h each on 32 vCPUs (Intel Xeon).", "Our DFT code, HSE06 single point, with its SCF unconverged (48 atoms, 6 k-points, spin-polarised, cell with vacuum): 17 min on 32 vCPUs (Intel Xeon).", "Together these used 804 vCPU-hours.", "These runs were for 6 cuts of its faces together."]}}